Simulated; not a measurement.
{"formula": "TiMoFe4", "space_group": "F-43m", "property": "magnetic moments under pressure", "method": {"name": "r²SCAN, from cells of slightly less and more volume with the shape and atoms relaxed, at 0 K", "program": "dft", "known_error": "In our tests of r²SCAN on three strongly magnetic metals, the net moment's fall with pressure was within 12% of the measured one in two of them, but three times too small in YFe₂, and in 29 crystals whose d ln m/d ln V was 1 or more, another meta-GGA found no magnetic order in half, and typically differed by a factor of two in the rest."}, "notes": ["The remaining notes are on the crystal's structure and ground state.", "r²SCAN puts the magnetic metals Cr, Fe and Co too low in energy beside many of their compounds, so one that has been made can seem unstable, most of all where that element is among its competing phases.", "r²SCAN can give a metal moments that are too large, or that the real one lacks, and can choose the wrong order."], "values": {"log_moment_slope_with_log_volume": 1.41, "hydrostatic_bulk_modulus_GPa": 163}, "structure": {"cell": {"a": 6.801}, "sites": [["Ti", "4a", 0, 0, 0], ["Mo", "4c", 0.25, 0.25, 0.25], ["Fe", "16e", 0.6247, 0.6247, 0.6247]], "relaxed_in": "r²SCAN", "starting_structure": "a calculated one from the Alexandria database"}, "ground_state": {"method": "r²SCAN", "program": "dft", "energy_above_hull_meV_per_atom": 123, "magnetic_order": "ferromagnetic"}, "notes_on_the_results": {"notes": ["With 2% less and more volume (steps of 0.02 in ln V), and the shape and atoms relaxed, in the same magnetic order, the pressure changes by +3.37 and −3.14 GPa, which is a bulk modulus of 163 GPa.", "The integral of the spin density's size, which is 1.98 μB per atom, changes by −2.91% when squeezed and by +2.72% when stretched, so d ln m/d ln V is 1.41. The net moment changes by −0.213 and +0.193 μB per formula unit."]}, "run_times": {"this_property": ["r²SCAN relaxation in a fixed cell, 3 runs (6 atoms, 10×10×10 k-mesh, spin-polarised): from 5 s (1 step) to 14 s (3 steps) on 16 vCPUs, summing to 32 s."]}}